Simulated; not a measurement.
{"formula": "HfNi6Ga6", "space_group": "Immm", "property": "electric field gradients and quadrupole couplings", "method": {"name": "r²SCAN", "program": "our DFT code", "known_error": "In our tests on 74 crystals, none a known magnet or with a U, 83 quadrupole couplings lay typically 10% from the measured ones, but small ones can be far off, and in four salts with nearly degenerate d orbitals Fe's Mössbauer splittings were mostly 1.6 to 3 times too large."}, "notes": ["The gradients are for atoms at rest. Vzz is the tensor's principal value of largest size. A coupling is the size of eQVzz/h, for the isotope's tabulated quadrupole moment Q (Stone, IAEA, INDC(NDS)-0833, 2021). A site's number counts its element's sites in the structure's order.", "Spin–orbit coupling is left out, which can move the gradients at and beside Hf. In our tests it moved some heavy elements' by next to nothing, and Bi's in Bi₂Se₃ by over half.", "The gradients are those of the magnetic state, whose order, uneven filling of the orbitals or slight distortion can give a site a gradient or an asymmetry that the structure's symmetry forbids. Where it makes a site's atoms differ, the largest is given. An NQR line leaves out the hyperfine field of that order, which would split it."], "caution": "Some of these results are doubtful; see the notes after them.", "structure": {"cell": {"a": 4.924, "b": 8.066, "c": 8.494}, "sites": [["Hf", "2a", 0, 0, 0], ["Ni", "4h", 0, 0.262, 0.5], ["Ni", "8k", 0.25, 0.25, 0.25], ["Ga", "4g", 0, 0.3395, 0], ["Ga", "4i", 0, 0, 0.3424], ["Ga", "4j", 0.5, 0, 0.1794]], "relaxed_in": "r²SCAN", "starting_structure": "a guess, made by putting other elements into another crystal's structure, and relaxing or resizing it with learned potentials"}, "values": {"sites": {"Hf": {"Vzz_1e21_V_per_m2": -12.0, "asymmetry": 0.21, "isotope": "177Hf", "quadrupole_coupling_size_MHz": 977, "highest_NQR_line_MHz": 209}, "Ni1": {"Vzz_1e21_V_per_m2": -2.49, "asymmetry": 0.13, "isotope": "61Ni", "quadrupole_coupling_size_MHz": 9.74, "highest_NQR_line_MHz": 4.88}, "Ni2": {"Vzz_1e21_V_per_m2": -1.58, "asymmetry": 0.39, "isotope": "61Ni", "quadrupole_coupling_size_MHz": 6.19, "highest_NQR_line_MHz": 3.17}, "Ga1": {"Vzz_1e21_V_per_m2": -4.58, "asymmetry": 0.39, "Vzz_axis": "along b (along its bonds to Ga and Hf)", "isotope": "69Ga", "quadrupole_coupling_size_MHz": 18.9, "highest_NQR_line_MHz": 9.7}, "Ga2": {"Vzz_1e21_V_per_m2": -9.96, "asymmetry": 0.84, "Vzz_axis": "along b", "isotope": "69Ga", "quadrupole_coupling_size_MHz": 41.2, "highest_NQR_line_MHz": 22.9}, "Ga3": {"Vzz_1e21_V_per_m2": -9.44, "asymmetry": 0.88, "Vzz_axis": "along b", "isotope": "69Ga", "quadrupole_coupling_size_MHz": 39.0, "highest_NQR_line_MHz": 21.9}}}, "ground_state": {"method": "r²SCAN", "program": "our DFT code", "energy_above_hull_meV_per_atom": 40, "magnetic_order": "ferromagnetic", "kind_of_order_is_decided_in_this_method": false}, "notes_on_the_results": {"notes": ["By Löwdin's projections, Ga1's p orbital along the axis of Vzz holds 0.85 electrons, and the two across it 0.78 each on average; Ga2's p orbital along the axis of Vzz holds 0.97 electrons, and the two across it 0.70 each on average; Ga3's p orbital along the axis of Vzz holds 0.98 electrons, and the two across it 0.77 each on average. These counts move charge from anions to cations, so they compare only between sites with like neighbours, and to about 0.03 electron. In our tests such counts followed large changes of a gradient, but not always those of about 10%.", "The gradient at Ni1 and Ni2 is less sure than the known error says. In our repeats of gradients over 0.3 × 10²¹ V/m² that passed our other checks, our DFT code's and VASP's sizes differed by over a quarter at 17 of 48 sites of Ni and 12 of 44 of Ir, against 4% of all others.", "At Hf, Ni1 and Ni2, a coarser mesh of k-points may change the gradient by up to a quarter, or by 0.04 × 10²¹ V/m² where it is small.", "Where the asymmetry is near 1, Vzz's sign and axis say little.", "The remaining notes are on the crystal's structure and ground state.", "The magnetic order is undecided, since the lowest states are too close to rank with confidence. DFT often gives a metal weak moments that the real one lacks, so this one's may not be real."]}, "run_times": {"this_property": ["Our DFT code, r²SCAN single point with electric field gradients, 2 runs (13 atoms, spin-polarised): 58 s (540 k-points) and 1.8 min (1,215 k-points) on 16 vCPUs (AMD EPYC).", "Our DFT code, r²SCAN single point (13 atoms, 540 k-points, spin-polarised): 43 s on 16 vCPUs (AMD EPYC).", "Together these used 56 vCPU-minutes."]}}